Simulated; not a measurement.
{"material": "ZrO2 with Y on 6.25% of the cation sites and compensating vacancies on 1.56% of the O sites, with the dopants in quasi-random arrangement 2, stress-free", "wanted": "its permittivity, stiffness and piezoelectric constants", "series": ["ZrO2 with 2 Y on cation sites and 1 anion vacancy, in a cell of 32 formula units, stress-free: the dopants' arrangement changes", "ZrO2 with 2 X on cation sites and 1 anion vacancy, in a cell of 32 formula units, with the dopants in quasi-random arrangement 2, stress-free: the element X changes", "ZrO2 with 2n Y on cation sites and n anion vacancies, in a cell of 32 formula units, with the dopants in quasi-random arrangement 2, stress-free: the number n changes"], "method": "Plane-wave PAW DFT in our DFT code, at 0 K, in a neutral periodic cell of 32 formula units, Zr30Y2O63, with a smooth cutoff centred at 570 eV (510 in HSE06). Structures were searched with the learned potential PET-MAD, and relaxed on the forces of r²SCAN+rVV10. The cations are in one fixed quasi-random arrangement. Vacancies and guest anions are on the lowest sites that a search of each stress-free phase found. The search for the tetragonal phase leans against forms in which Hf and Zr lose their eighth bond, so such a form can lie lower. The cell's edges are relaxed and its angles held, but for the monoclinic one. Values in r²SCAN, PBEsol, LDA and HSE06 are each relaxed again in that functional, on its own lattice. Gaps are between the last filled and the first empty level on four k-points that include Γ, after a search for lower electronic states. Optical permittivities and Born charges are by perturbation theory, on k-points that our DFT code refines. The ions' harmonic response, the stiffness and the Berry phases are by finite differences on the k-point (¼, ¼, ¼), and in HSE06 on those four points.", "definitions": "Permittivities are relative and at fixed strain, stiffnesses are at fixed field, and piezoelectric constants are the proper ones. All are those of one domain, with no part from moving walls, hopping defects or a change of phase. Axes 1, 2 and 3 are x, y and z, which lie along or near each cell's a, b and c. In the polar phase a is the long axis, and c points along the polarisation as counted from the fluorite structure. The tetragonal phase has a cell like the fluorite's, and its fourfold axis is that of its largest shift, which is usually a. d33f is along c, with the plane across it clamped. A mean is a third of the trace. The effective polar frequency is that at which one vibration with all the Born charges' strength would give the ions' part of the permittivity. The shifts are means along axis 3, for a field or a strain along it, and linearity is tested only there. Coordinations are Hoppe's effective ones.", "known_errors": ["Mean errors of r²SCAN+rVV10 against measurements at room temperature, with marks that were set beforehand: monoclinic and polar fluorites' static permittivity, 17% on 4 values (mark 25%); bulk yttria-stabilised zirconia's static permittivity, 21% on 4 values (mark 20%) and 44% on 1 change with doping, which misses; doped tetragonal and cubic films' static permittivity, 41% on 6 values (mark 25%), which misses; yttria-stabilised zirconia's optical permittivity, 9% on 1 value (mark 10%).", "For HfO2 and its alloys alone, the sizes were off by these amounts: static permittivity −31 to +145% (8 values).", "For ZrO2 and its alloys alone, the sizes were off by these amounts: static permittivity −11 to +27% (6 values); optical permittivity +9% (1 value).", "Laboratories differ by up to about half on these permittivities. Stiffnesses, piezoelectric constants, strained films and uncompensated vacancies weren't checked against measurements.", "Against denser k-meshes, in one or two doped cells, the semilocal permittivities, stiffnesses and e33 moved by 0.2% at most, and the shears' e by under 2%, but the one k-point splits tetragonal HfO2's two equal principal values by up to 6%.", "In 16 polar cells VASP, along our DFT code's patterns of shifts, differed on average by 2.9% in the ions' part of ε33, 3.7% in e33 and 0.6% in C33.", "In 3 doped hafnias, the standard deviation between two or three quasi-random arrangements was 0 to 2% in the monoclinic phase's mean static permittivity, 1 to 5% in the polar one's, 18 to 39% in the tetragonal one's and 7 to 43% in e33.", "In 5 doped zirconias, the standard deviation between two or three quasi-random arrangements was 0 to 1% in the monoclinic phase's mean static permittivity, 1 to 10% in the polar one's, 2 to 7% in the tetragonal one's and 3 to 32% in e33."], "phases": {"polar orthorhombic (Pca2₁)": {"mean_static_permittivity": {"r²SCAN+rVV10": 26.4, "r²SCAN": 27.3, "PBEsol": 27.9, "LDA": 26.0, "HSE06": 26.3}, "static_permittivity_11_22_33": {"r²SCAN+rVV10": [21.7, 27.4, 30.2], "r²SCAN": [22.2, 28.5, 31.3], "PBEsol": [23.1, 29.4, 31.2], "LDA": [21.8, 27.3, 28.9], "HSE06": [21.4, 27.3, 30.2]}, "mean_optical_permittivity": {"r²SCAN+rVV10": 4.96, "r²SCAN": 4.94, "PBEsol": 5.41, "LDA": 5.39, "HSE06": 4.6}, "e33_C_per_m2": {"r²SCAN+rVV10": -1.05, "r²SCAN": -0.88, "PBEsol": -0.95, "LDA": -1.12, "HSE06": -0.79}, "e31_C_per_m2": {"r²SCAN+rVV10": -0.69, "r²SCAN": -0.91, "PBEsol": -0.54, "LDA": -0.25, "HSE06": -0.97}, "e32_C_per_m2": {"r²SCAN+rVV10": -1.5, "r²SCAN": -1.47, "PBEsol": -1.36, "LDA": -1.3, "HSE06": -1.35}, "e15_C_per_m2": {"r²SCAN+rVV10": 0.02, "r²SCAN": -0.03, "PBEsol": 0.02, "LDA": 0.1, "HSE06": -0.05}, "e24_C_per_m2": {"r²SCAN+rVV10": 0.86, "r²SCAN": 0.86, "PBEsol": 0.9, "LDA": 0.93, "HSE06": 0.78}, "d33_pm_per_V": {"r²SCAN+rVV10": -1.6, "r²SCAN": -0.9, "PBEsol": -1.5, "LDA": -2.2, "HSE06": -0.7}, "d31_pm_per_V": {"r²SCAN+rVV10": -0.1, "r²SCAN": -1.2, "PBEsol": 0.3, "LDA": 1.4, "HSE06": -1.7}, "d32_pm_per_V": {"r²SCAN+rVV10": -3.3, "r²SCAN": -3.1, "PBEsol": -3.2, "LDA": -3.0, "HSE06": -2.6}, "d15_pm_per_V": {"r²SCAN+rVV10": 0.3, "r²SCAN": -0.4, "PBEsol": 0.3, "LDA": 1.3, "HSE06": -0.7}, "d24_pm_per_V": {"r²SCAN+rVV10": 11.6, "r²SCAN": 11.8, "PBEsol": 12.9, "LDA": 12.5, "HSE06": 10.2}, "d33f_pm_per_V": {"r²SCAN+rVV10": -2.71, "r²SCAN": -2.26, "PBEsol": -2.52, "LDA": -2.84, "HSE06": -1.97}, "C11_C22_C33_GPa": {"r²SCAN+rVV10": [353, 393, 387], "r²SCAN": [334, 389, 387], "PBEsol": [341, 380, 374], "LDA": [376, 403, 393], "HSE06": [332, 403, 400]}, "C23_C13_C12_GPa": {"r²SCAN+rVV10": [133, 114, 144], "r²SCAN": [131, 105, 133], "PBEsol": [131, 113, 141], "LDA": [142, 130, 160], "HSE06": [133, 102, 131]}, "C44_C55_C66_GPa": {"r²SCAN+rVV10": [75, 74, 105], "r²SCAN": [74, 69, 101], "PBEsol": [70, 70, 101], "LDA": [74, 77, 109], "HSE06": [76, 68, 102]}, "Hill_bulk_and_shear_moduli_GPa": {"r²SCAN+rVV10": [212, 98], "r²SCAN": [205, 95], "PBEsol": [207, 93], "LDA": [226, 99], "HSE06": [206, 97]}, "gap_eV": {"r²SCAN+rVV10": 4.07, "r²SCAN": 4.1, "PBEsol": 3.61, "LDA": 3.61, "HSE06": 5.23}, "lattice_constants_A": {"r²SCAN+rVV10": [5.267, 5.088, 5.114], "r²SCAN": [5.282, 5.098, 5.127], "PBEsol": [5.252, 5.077, 5.101], "LDA": [5.204, 5.043, 5.063], "HSE06": [5.265, 5.083, 5.111]}, "what_explains_them_in_r²SCAN+rVV10": {"volume_per_cation_site_A3": 34.26, "density_g_per_cm3": 5.942, "by_element": {"Y": {"coordination": 6.9, "bond_A": 2.293, "bader_charge_e": 2.26, "mean_born_charge_e": 4.03, "shift_against_O_pm_per_MV_per_cm": 1.24, "shift_against_O_pm_per_percent_of_strain": -1.51}, "Zr": {"coordination": 6.6, "bond_A": 2.143, "bader_charge_e": 2.69, "mean_born_charge_e": 5.34, "shift_against_O_pm_per_MV_per_cm": 1.08, "shift_against_O_pm_per_percent_of_strain": -0.82}, "O": {"coordination": 3.4, "bond_A": 2.149, "bader_charge_e": -1.35, "mean_born_charge_e": -2.67}}, "largest_shear_stress_that_the_held_shape_leaves_GPa": 0.7, "anions'_mean_polar_shift_A": 0.245, "vacancies'_and_guest_anions'_sites": [{"what": "anion vacancy", "bonded_sites": ["Zr", "Zr", "Zr"], "nearest_dopant_A": 4.2}], "effective_polar_frequency_per_cm": 290, "ions'_part_of_the_permittivity_33": {"linear": 25.3, "between fields of ±1 MV/cm": 25.4}, "with_the_ions_clamped": {"e33_C_per_m2": 0.57, "C33_GPa": 423}, "ions'_part_of_e33_C_per_m2": {"linear": -1.62, "between strains of ±0.5%": -1.62}}}, "tetragonal (P4₂/nmc)": {"mean_static_permittivity": {"r²SCAN+rVV10": 43.9, "r²SCAN": 51.2, "PBEsol": 47.5, "LDA": 37.9, "HSE06": 48.6}, "static_permittivity's_principal_values": {"r²SCAN+rVV10": [19.7, 55.1, 56.9], "r²SCAN": [19.6, 64.2, 69.8], "PBEsol": [21.3, 60.0, 61.1], "LDA": [21.7, 45.9, 46.0], "HSE06": [19.7, 59.4, 66.6]}, "mean_optical_permittivity": {"r²SCAN+rVV10": 5.04, "r²SCAN": 5.01, "PBEsol": 5.51, "LDA": 5.51, "HSE06": 4.68}, "Hill_bulk_and_shear_moduli_GPa": {"r²SCAN+rVV10": [196, 74]}, "gap_eV": {"r²SCAN+rVV10": 4.39, "r²SCAN": 4.42, "PBEsol": 3.81, "LDA": 3.76, "HSE06": 5.56}, "lattice_constants_A": {"r²SCAN+rVV10": [5.183, 5.099, 5.099], "r²SCAN": [5.207, 5.11, 5.11], "PBEsol": [5.162, 5.086, 5.086], "LDA": [5.1, 5.047, 5.047], "HSE06": [5.182, 5.092, 5.092]}, "share_of_Hf_and_Zr_with_eight_bonds_of_those_that_vacancies_allow": {"r²SCAN+rVV10": 0.99, "r²SCAN": 0.99, "PBEsol": 0.99, "LDA": 0.99, "HSE06": 0.99}, "what_explains_them_in_r²SCAN+rVV10": {"volume_per_cation_site_A3": 33.69, "density_g_per_cm3": 6.042, "by_element": {"Y": {"coordination": 7.6, "bond_A": 2.316, "bader_charge_e": 2.26, "mean_born_charge_e": 4.01, "shift_against_O_pm_per_MV_per_cm": 1.72}, "Zr": {"coordination": 6.8, "bond_A": 2.159, "bader_charge_e": 2.7, "mean_born_charge_e": 5.43, "shift_against_O_pm_per_MV_per_cm": 2.01}, "O": {"coordination": 3.4, "bond_A": 2.166, "bader_charge_e": -1.36, "mean_born_charge_e": -2.71}}, "anions'_mean_tetragonal_shift_along_a_b_c_A": [0.22, 0.0, 0.0], "vacancies'_and_guest_anions'_sites": [{"what": "anion vacancy", "bonded_sites": ["Zr", "Zr", "Zr", "Zr"], "nearest_dopant_A": 4.0}], "effective_polar_frequency_per_cm": 218, "ions'_part_of_the_permittivity_33": {"linear": 50.8, "between fields of ±1 MV/cm": 50.6}}}, "monoclinic (P2₁/c)": {"mean_static_permittivity": {"r²SCAN+rVV10": 19.3, "r²SCAN": 19.7, "PBEsol": 20.1, "LDA": 19.0, "HSE06": 18.9}, "static_permittivity's_principal_values": {"r²SCAN+rVV10": [16.3, 19.9, 21.7], "r²SCAN": [16.7, 20.2, 22.1], "PBEsol": [17.1, 20.6, 22.7], "LDA": [16.0, 19.5, 21.4], "HSE06": [16.4, 19.3, 21.1]}, "mean_optical_permittivity": {"r²SCAN+rVV10": 4.78, "r²SCAN": 4.75, "PBEsol": 5.19, "LDA": 5.18, "HSE06": 4.42}, "Hill_bulk_and_shear_moduli_GPa": {"r²SCAN+rVV10": [176, 87]}, "gap_eV": {"r²SCAN+rVV10": 3.95, "r²SCAN": 4.0, "PBEsol": 3.54, "LDA": 3.5, "HSE06": 5.12}, "lattice_constants_A": {"r²SCAN+rVV10": [5.322, 5.165, 5.233], "r²SCAN": [5.351, 5.185, 5.232], "PBEsol": [5.321, 5.162, 5.215], "LDA": [5.262, 5.117, 5.187], "HSE06": [5.341, 5.179, 5.208]}, "what_explains_them_in_r²SCAN+rVV10": {"angles_deg": [90.0, 90.0, 99.3], "volume_per_cation_site_A3": 35.48, "density_g_per_cm3": 5.736, "by_element": {"Y": {"coordination": 6.3, "bond_A": 2.244, "bader_charge_e": 2.24, "mean_born_charge_e": 4.01, "shift_against_O_pm_per_MV_per_cm": 0.59}, "Zr": {"coordination": 6.6, "bond_A": 2.141, "bader_charge_e": 2.68, "mean_born_charge_e": 5.25, "shift_against_O_pm_per_MV_per_cm": 0.56}, "O": {"coordination": 3.4, "bond_A": 2.146, "bader_charge_e": -1.35, "mean_born_charge_e": -2.63}}, "largest_shear_stress_that_the_held_shape_leaves_GPa": 0.7, "vacancies'_and_guest_anions'_sites": [{"what": "anion vacancy", "bonded_sites": ["Y", "Zr", "Zr"], "nearest_dopant_A": 2.1}], "effective_polar_frequency_per_cm": 346, "ions'_part_of_the_permittivity_33": {"linear": 15.0, "between fields of ±1 MV/cm": 15.0}}}}, "changes": {"from": "ZrO2 with Y on 6.25% of the cation sites and compensating vacancies on 1.56% of the O sites, stress-free", "the polar phase's mean static permittivity": {"r²SCAN+rVV10": 1.1, "r²SCAN": 1.3, "PBEsol": 1.4, "LDA": 1.0, "HSE06": 1.3, "methods_agree_on_the_sign": "yes"}, "the polar phase's e33, in C/m²": {"r²SCAN+rVV10": 0.47, "r²SCAN": 0.43, "PBEsol": 0.44, "LDA": 0.51, "HSE06": 0.41, "methods_agree_on_the_sign": "yes"}, "the polar phase's d33 with its plane clamped, in pm/V": {"r²SCAN+rVV10": 1.41, "r²SCAN": 1.26, "PBEsol": 1.38, "LDA": 1.56, "HSE06": 1.12, "methods_agree_on_the_sign": "yes"}, "the tetragonal phase's mean static permittivity": {"r²SCAN+rVV10": 3.0, "r²SCAN": 4.6, "PBEsol": 4.2, "LDA": 2.2, "HSE06": 5.2, "methods_agree_on_the_sign": "yes"}, "the monoclinic phase's mean static permittivity": {"r²SCAN+rVV10": 0.0, "r²SCAN": 0.0, "PBEsol": -0.1, "LDA": 0.0, "HSE06": -0.1, "methods_agree_on_the_sign": "too close to tell"}}, "r²SCAN+rVV10_structure_of_the_polar_phase": {"cell_A": [[10.533, 0.0, 0.0], [0.0, 10.176, 0.0], [0.0, 0.0, 10.228]], "fractional_positions": {"Y": "0.9882 0.9937 0.9958; 0.0016 0.7515 0.7495", "Zr": "0.9848 0.9932 0.4981; 0.0142 0.7589 0.2533; 0.0081 0.4901 0.9924; 0.9878 0.4915 0.4990; 0.0154 0.2549 0.7446; 0.0171 0.2592 0.2458; 0.7611 0.9999 0.7418; 0.7649 0.9923 0.2492; 0.7341 0.7677 0.9822; 0.7364 0.7612 0.5039; 0.7631 0.4917 0.7574; 0.7588 0.4853 0.2646; 0.7376 0.2607 0.9998; 0.7317 0.2596 0.5038; 0.4841 0.9921 0.0012; 0.4831 0.9925 0.5001; 0.5089 0.7572 0.7474; 0.5202 0.7579 0.2499; 0.4866 0.4933 0.0037; 0.4832 0.4940 0.5038; 0.5129 0.2580 0.7535; 0.5155 0.2557 0.2501; 0.2614 0.9862 0.7517; 0.2655 0.9886 0.2522; 0.2321 0.7576 0.0017; 0.2335 0.7599 0.5012; 0.2661 0.4892 0.7519; 0.2680 0.4954 0.2517; 0.2386 0.2539 0.0007; 0.2355 0.2572 0.4976", "O": "0.8533 0.8725 0.8663; 0.8772 0.8665 0.6163; 0.8651 0.8597 0.3725; 0.8756 0.8360 0.1218; 0.8848 0.6124 0.8957; 0.8305 0.6049 0.5989; 0.9252 0.5936 0.3274; 0.8718 0.3578 0.8735; 0.8832 0.3627 0.6253; 0.8625 0.3544 0.3761; 0.8880 0.3942 0.1248; 0.9278 0.0961 0.8061; 0.8168 0.0966 0.5653; 0.9351 0.0914 0.3165; 0.8164 0.1035 0.0822; 0.6108 0.8924 0.8724; 0.6298 0.8948 0.6220; 0.6155 0.8920 0.3728; 0.6338 0.8959 0.1199; 0.6685 0.6590 0.8163; 0.5701 0.6589 0.5708; 0.6849 0.6560 0.3301; 0.5990 0.6442 0.0812; 0.6164 0.3964 0.8780; 0.6335 0.3965 0.6286; 0.6144 0.3927 0.3783; 0.6410 0.3897 0.1290; 0.6808 0.1631 0.8252; 0.5673 0.1583 0.5771; 0.6803 0.1570 0.3257; 0.5655 0.1604 0.0707; 0.3652 0.8524 0.8747; 0.3820 0.8587 0.6231; 0.3669 0.8561 0.3744; 0.3890 0.8550 0.1248; 0.4258 0.5938 0.8296; 0.3227 0.5967 0.5821; 0.4359 0.5934 0.3258; 0.3303 0.5979 0.0797; 0.3675 0.3568 0.8756; 0.3850 0.3560 0.6251; 0.3655 0.3592 0.3750; 0.3908 0.3575 0.1245; 0.4306 0.0908 0.8230; 0.3166 0.0918 0.5699; 0.4320 0.0917 0.3223; 0.3154 0.0871 0.0734; 0.1251 0.8832 0.8734; 0.1325 0.8952 0.6213; 0.1162 0.8942 0.3752; 0.1382 0.8867 0.1298; 0.1612 0.6288 0.8481; 0.0752 0.6518 0.5677; 0.1834 0.6580 0.3266; 0.0695 0.6514 0.0888; 0.1193 0.3820 0.8704; 0.1369 0.3938 0.6219; 0.1139 0.3940 0.3714; 0.1480 0.3961 0.1226; 0.1801 0.1515 0.8239; 0.0666 0.1622 0.5656; 0.1829 0.1597 0.3183; 0.0667 0.1766 0.0712"}}, "run_times": ["one phase's search with PET-MAD, and its r²SCAN+rVV10 relaxations in our DFT code, 3 runs (95 atoms): 619 to 729 s each on 4 vCPUs (AMD EPYC).", "one phase's search with PET-MAD, and its r²SCAN+rVV10 relaxations in our DFT code, 3 runs (95 atoms): 1,323 to 1,523 s each on 8 vCPUs (AMD EPYC).", "r²SCAN+rVV10 relaxations and responses to fields and strains, for 3 phases, in our DFT code (95 atoms): 2,724 s on 16 vCPUs (AMD EPYC).", "the phases relaxed again in r²SCAN, in our DFT code, with steps from PET-MAD (95 atoms): 179 s on 8 vCPUs (AMD EPYC).", "r²SCAN relaxations and responses to fields and strains, for 3 phases, in our DFT code (95 atoms): 1,789 s on 16 vCPUs (AMD EPYC).", "the phases relaxed again in PBEsol, in our DFT code, with steps from PET-MAD (95 atoms): 140 s on 8 vCPUs (AMD EPYC).", "PBEsol relaxations and responses to fields and strains, for 3 phases, in our DFT code (95 atoms): 832 s on 16 vCPUs (AMD EPYC).", "the phases relaxed again in LDA, in our DFT code, with steps from PET-MAD (95 atoms): 229 s on 8 vCPUs (AMD EPYC).", "LDA relaxations and responses to fields and strains, for 3 phases, in our DFT code (95 atoms): 1,100 s on 16 vCPUs (AMD EPYC).", "HSE06 relaxations and responses to fields and strains, for 3 phases, in our DFT code (95 atoms): 355 s on one H200."]}